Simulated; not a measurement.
{"formula": "MnSn", "space_group": "P6/mmm", "property": "surface energy and work function", "of": {"face": "(1 0 -1 1)", "terminations": ["Sn, with MnSn at 0.54 Å beneath it as cut", "2 Mn, with Sn at 1.09 Å beneath it as cut"]}, "method": {"name": "r²SCAN on a slab", "program": "dft", "known_error": "In our r²SCAN tests on four faces of Fe and Ni, work functions were 0.25 to 1.0 eV too low, and Fe's mean surface energy matched measurement; other magnets' are untested."}, "notes": ["The slab was started in the crystal's magnetic order, and no other was tried at the face.", "The surface stress is rough: in our test on one face of a metal, it went from 0.8 to 1.9 N/m with the mesh and the thickness.", "The moments are sizes, for each element's outermost atoms, however deep those lie. Each is within a sphere whose radius is about 0.4 of its atom's shortest bond, so a change in that bond at the face changes the value by that alone.", "The cut breaks 21.9 Mn–Sn (2.72 to 2.80 Å), 5.5 Mn–Mn (2.74 to 2.75 Å) and 2.7 Sn–Sn (3.17 Å) bonds per nm², for the two new faces together.", "The slab's two sides differ, so its energy and stress are their means, and any pair of numbers is in the order of the terminations.", "The slab is bare and stoichiometric. A learned potential (PET-OMat) chose its cut and starting positions, from which r²SCAN relaxed it, with its middle held. A reconstruction may have been missed, and no other thickness was tried.", "The values leave out spin–orbit coupling.", "The remaining notes are on the crystal's structure and ground state.", "r²SCAN puts grey tin, the reference for Sn, about 0.1 eV per atom too far below white tin, the metal (against the real difference in Mehl et al., arXiv:2010.07168). So a metal's formation energy can be about 0.1 eV too high for each Sn atom, as our fit to measured intermetallics also finds, with a wide scatter. That changes its energy above the hull only where elemental Sn is a competing phase.", "r²SCAN can give a metal moments that are too large, or that the real one lacks, and can choose the wrong order.", "r²SCAN's large moments on Mn made several metals' volumes over 5% too large in our tests."], "caution": "The crystal's structure or ground state is in some doubt; see the notes after the results.", "values": {"mean_surface_energy_J_per_m2": 1.09, "work_function_eV": [4.52, 3.79], "mean_tensile_surface_stress_averaged_over_directions_N_per_m": 0.5, "outer_atoms_move_out_from_slab_middle_A": [{"Sn": 0.02}, {"Mn": -0.09}], "moment_within_spheres_of_topmost_atoms_μB": [{"Mn": 3.99}, {"Mn": 4.04}], "their_moment_within_spheres_in_the_crystal_μB": [{"Mn": 3.36}, {"Mn": 3.45}]}, "structure": {"cell": {"a": 5.524, "c": 4.559}, "sites": [["Mn", "3f", 0.5, 0, 0], ["Sn", "1a", 0, 0, 0], ["Sn", "2d", "1/3", "2/3", 0.5]], "relaxed_in": "r²SCAN", "starting_structure": "a calculated one from the Open Quantum Materials Database", "slab": {"atoms": 48, "thickness_A": 13.2, "surface_cell": {"a": 7.18, "b": 10.57, "gamma": 74.1}}}, "ground_state": {"method": "r²SCAN", "program": "dft", "energy_above_hull_meV_per_atom": 10, "magnetic_order": "antiferromagnetic"}, "notes_on_the_results": {"notes": ["Another cut of this face gives 1.06 J/m², as the mean of its two sides.", "The remaining notes are on the crystal's structure and ground state.", "In its magnetic order, a distortion strains the crystal by up to 0.3% and shifts atoms by up to 0.05 Å, which is averaged out in the structure that is given."]}, "run_times": {"this_property": ["The learned potential PET-OMat, first guess at the structure, which DFT may not use (12 atoms): 8 s on 4 vCPUs (AMD EPYC).", "The learned potential PET-OMat, screening and relaxations of candidate slabs, 3 runs (at most 96 atoms): from 60 s (1 face) to 2.8 min (12 faces) on 16 vCPUs (AMD EPYC), summing to 5.2 min.", "r²SCAN relaxation in a fixed cell (36 atoms, 28 k-points, spin-polarised, cell with vacuum, 7 steps): 7 s on one H100 GPU.", "r²SCAN relaxation in a fixed cell (24 atoms, 56 k-points, spin-polarised, cell with vacuum, 5 steps): 2.5 min on 4 vCPUs (AMD EPYC 9R45).", "r²SCAN single point (36 atoms, 60 k-points, spin-polarised, cell with vacuum): 3.0 min on 16 vCPUs (Intel Xeon 6975P-C).", "r²SCAN single point, 3 runs (spin-polarised): from 69 s (12 atoms, 840 k-points) to 3.8 min (24 atoms, 120 k-points, cell with vacuum) on 4 vCPUs, summing to 6.3 min.", "r²SCAN relaxation in a fixed cell, 3 runs (48 atoms, spin-polarised, cell with vacuum): from 2.7 min (28 k-points, 4 steps) to 3.6 min (24 k-points, 6 steps) on 16 vCPUs (AMD EPYC), summing to 9.2 min.", "r²SCAN single point, 5 runs (spin-polarised): from 68 s (12 atoms, 960 k-points) to 4.4 min (48 atoms, 48 k-points, cell with vacuum) on 16 vCPUs (AMD EPYC), summing to 14 min.", "Together these used 9.0 vCPU-hours and 7 s of an H100.", "These runs were for 5 cuts of its faces together."]}}